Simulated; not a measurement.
{"formula": "CdSb2F12", "space_group": "P-1", "property": "relaxed structure and formation energy", "method": {"name": "r²SCAN+rVV10", "program": "dft", "known_error": "On layered crystals in our tests, it missed measured formation enthalpies by 0.08 eV per atom and volumes by 1.9% on average; but in 131 F-rich crystals, r²SCAN+rVV10, mostly without a U, made every volume smaller than the measured one, by 6% on average. Its competing phases and elements may have used any of our builds. Put on one zero, their energies agreed within 0.13 meV per atom in nine of ten, but about one magnetic run in fifty ended in another state."}, "notes": ["A learned potential took the relaxation's first steps, and DFT finished it. No distortion of lower symmetry was looked for, except any that an order of spins or orbitals brings, so the crystal may be unstable against one.", "The values with spin–orbit coupling rest on a further run, with no atom moved. All the others leave it out.", "The hull is built from a list of measured and predicted phases of these elements, in the same method. Most of those were relaxed by a learned potential and then loosely by DFT, which in a few left the potential's cell as it was.", "A label such as F1 counts that element's sites, in the structure's order.", "The formation energy is relative to hcp Cd, rhombohedral Sb and F₂ molecules.", "Our list of phases has no other structure of this formula, so none was compared.", "The gap of a halide in r²SCAN+rVV10 is typically 25 to 35% too narrow, by our tests."], "values": {"formation_energy_eV_per_atom": -2.519, "energy_above_hull_meV_per_atom": 0, "cohesive_energy_eV_per_atom": 3.69, "band_gap_eV": 5.01, "gap_is_direct": false, "least_direct_gap_eV": 5.05, "density_g_per_cm3": 4.7, "volume_Å3_per_atom": 13.76, "magnetic_order": "none", "formation_energy_with_spin_orbit_eV_per_atom": -2.512, "band_gap_with_spin_orbit_eV": 5.02, "least_direct_gap_with_spin_orbit_eV": 5.05, "dimensions_of_bonding": 2, "is_polar": false, "nearest_neighbours_Å": {"Sb–F": 1.85, "Cd–F": 2.22}, "neighbours": {"Cd": "6 F (2 at 2.22 and 4 at 2.23 Å) [CdF₆ octahedron, angles 86 to 94°]", "Sb": "6 F at 1.85 to 1.96 Å [SbF₆ octahedron, angles 83 to 97°]", "F1, F2 and F5": "1 Sb at 1.85 to 1.87 Å", "F3, F4 and F6": "1 Sb at 1.93 to 1.96 Å and 1 Cd at 2.22 to 2.23 Å (Sb–F–Cd 133 to 140°)"}, "shortest_distances_of_other_pairs_Å": {"Cd–Sb": 3.82}, "lowest_mixture_of_other_formulas": [{"formula": "SbF5", "space_group": "I4/m", "share_of_atoms": 0.8, "formation_energy_eV_per_atom": -2.438, "structure_is_by_analogy": true}, {"formula": "CdF2", "space_group": "Fm-3m", "share_of_atoms": 0.2, "formation_energy_eV_per_atom": -2.529, "structure_is_from": "the Materials Project"}], "energy_above_that_mixture_meV_per_atom": -63}, "structure": {"cell": {"a": 5.02, "b": 5.552, "c": 8.598, "alpha": 105.06, "beta": 90.46, "gamma": 115.78}, "sites": [["Cd", "1a", 0, 0, 0], ["Sb", "2i", 0.2361, 0.4804, 0.7272], ["F", "2i", 0.1725, 0.7433, 0.2831], ["F", "2i", 0.1953, 0.7279, 0.6299], ["F", "2i", 0.2208, 0.7225, 0.9341], ["F", "2i", 0.2983, 0.2719, 0.861], ["F", "2i", 0.2939, 0.2563, 0.5434], ["F", "2i", 0.3383, 0.285, 0.2174]], "relaxed_in": "r²SCAN+rVV10", "before_relaxation": {"source": "a guess, made by putting other elements into another crystal's structure, and relaxing or resizing it with learned potentials", "space_group": "P-1", "cell": {"a": 5.178, "b": 5.636, "c": 8.855, "alpha": 104.91, "beta": 91.08, "gamma": 115.52}, "sites": [["Cd", "1a", 0, 0, 0], ["Sb", "2i", 0.2245, 0.4808, 0.7356], ["F", "2i", 0.1736, 0.7405, 0.2801], ["F", "2i", 0.1834, 0.7256, 0.6408], ["F", "2i", 0.2039, 0.7166, 0.9369], ["F", "2i", 0.2803, 0.2664, 0.8628], ["F", "2i", 0.2896, 0.2674, 0.5569], ["F", "2i", 0.3622, 0.2857, 0.2027]]}}, "notes_on_the_results": {"notes": ["Through its 6 F, Cd shares corners with 6 Sb. Through its 6 F, Sb shares corners with 3 Cd.", "The strongest bonds, judged by their lengths, form layers, and the shortest contact between those is F–F at 2.81 Å.", "No moments survive from a start with parallel spins.", "The band gap is indirect, from the zone-boundary point k = (0.5, −0.5, 0.5) to Γ. The least direct gap lies at Γ. Here k is in the reciprocal axes of the conventional cell."]}, "run_times": {"relaxation_and_ground_state": ["The learned potential PET-MAD, first guess at the structure, which DFT may not use (15 atoms): 16 s on 4 vCPUs (AMD EPYC).", "r²SCAN+rVV10 single point (15 atoms, 48 k-points, spin-polarised): 8 s on 16 vCPUs (Intel Xeon).", "r²SCAN+rVV10 single point (15 atoms, 32 k-points): 11 s on 4 vCPUs (Intel Xeon).", "r²SCAN+rVV10 relaxation, 2 runs (15 atoms): 9 s (48 k-points, 8 steps) and 15 s (224 k-points, 2 steps) on 16 vCPUs.", "r²SCAN+rVV10 single point with band energies, 2 runs (15 atoms, 48 k-points): 7 s (bands at 194 k-points) and 9 s (bands at 51 k-points) on 16 vCPUs.", "r²SCAN+rVV10+SOC single point with band energies (15 atoms, 32 k-points, bands at 13 k-points): 7 s on 16 vCPUs (AMD EPYC).", "Together these used 16 vCPU-minutes."]}}